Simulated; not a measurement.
{"formula": "C24H28N2O6", "space_group": "P-1", "property": "band gap", "method": {"name": "HSE06, without phonons or spin–orbit coupling, but for the values that name the coupling", "program": "dft", "known_error": ""}, "notes": ["Coordinates of k are in the reciprocal axes of the conventional cell."], "structure": {"cell": {"a": 6.955, "b": 8.921, "c": 9.351, "alpha": 100.52, "beta": 101.96, "gamma": 107.99}, "sites": [["C", "2i", 0.0477, 0.4841, 0.1482], ["C", "2i", 0.125, 0.6345, 0.9638], ["C", "2i", 0.1727, 0.618, 0.1107], ["C", "2i", 0.1877, 0.8839, 0.5942], ["C", "2i", 0.2303, 0.1338, 0.7786], ["C", "2i", 0.2405, 0.0643, 0.635], ["C", "2i", 0.2747, 0.2995, 0.8312], ["C", "2i", 0.2951, 0.1681, 0.5409], ["C", "2i", 0.33, 0.3999, 0.7374], ["C", "2i", 0.3398, 0.3356, 0.5936], ["C", "2i", 0.3458, 0.0918, 0.1563], ["C", "2i", 0.3653, 0.2026, 0.305], ["H", "2i", -0.0017, 0.3743, 0.3069], ["H", "2i", 0.1465, 0.6862, 0.4246], ["H", "2i", 0.1844, 0.0507, 0.8468], ["H", "2i", 0.1816, 0.0135, 0.1], ["H", "2i", 0.2223, 0.739, 0.9351], ["H", "2i", 0.2171, 0.8754, 0.3823], ["H", "2i", 0.2641, 0.3505, 0.9425], ["H", "2i", 0.2662, 0.2759, 0.2897], ["H", "2i", 0.3093, 0.7086, 0.1968], ["H", "2i", 0.363, 0.5299, 0.7761], ["H", "2i", 0.3767, 0.4147, 0.5206], ["H", "2i", 0.4038, 0.1657, 0.0826], ["H", "2i", 0.4394, 0.0149, 0.1724], ["H", "2i", 0.5288, 0.2839, 0.3612], ["O", "2i", 0.0967, 0.4761, 0.2951], ["O", "2i", 0.1445, 0.8067, 0.6892], ["O", "2i", 0.2975, 0.0994, 0.4001], ["N", "2i", 0.1914, 0.8099, 0.4582]], "relaxed_in": "r²SCAN+rVV10", "starting_structure": "a measured one from the Crystallography Open Database"}, "values": {"band_gap_eV": 3.56, "gap_type": "indirect", "valence_top_at": "zone-boundary point k = (0, 0, 0.5)", "conduction_bottom_at": "zone-boundary point k = (0.5, 0, 0)", "least_direct_gap_eV": 3.61, "least_direct_gap_at": "zone-boundary point k = (0, 0, 0.5)", "band_gap_with_spin_orbit_eV": 3.56}, "ground_state": {"method": "r²SCAN+rVV10", "program": "dft", "energy_above_hull_meV_per_atom": 159, "band_gap_eV": 2.73, "magnetic_order": "none"}, "notes_on_the_results": {"notes": ["Spin–orbit coupling doesn't change the gap in r²SCAN on this structure, and so is taken not to change HSE06's.", "The remaining notes are on the crystal's structure and ground state.", "Its volume ends 9% smaller than in the measured structure from which it began. The calculation leaves out thermal and zero-point expansion."]}, "run_times": {"this_property": ["HSE06 single point with band energies (60 atoms, 24 k-points, bands at 4 k-points): 42 s on 32 vCPUs (Intel Xeon).", "r²SCAN single point, 2 runs (60 atoms): 9 s (24 k-points) and 15 s (84 k-points) on 16 vCPUs (AMD EPYC).", "r²SCAN single point with band energies, 2 runs (60 atoms, 24 k-points): 12 s (bands at 29 k-points) and 23 s (bands at 86 k-points) on 16 vCPUs (AMD EPYC).", "r²SCAN+SOC single point with band energies (60 atoms, 24 k-points, with a search for the band edges over many further k-points): 28 s on 16 vCPUs (AMD EPYC).", "Together these used 46 vCPU-minutes.", "Of these, the runs added for a study of the band edges with spin–orbit coupling (methods run: r²SCAN, r²SCAN+SOC) used 23 vCPU-minutes.", "A calculation may also rest on runs that weren't added for it."]}}